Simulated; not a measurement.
{"formula": "RuBi4I2", "space_group": "I4/m", "property": "Seebeck coefficient against doping and temperature", "of": {"carriers": "electrons"}, "method": {"name": "Boltzmann equation at a constant relaxation time, on r²SCAN's bands with spin–orbit coupling and without rVV10", "program": "The DFT code and BoltzTraP2 26.3.1", "known_error": "In our tests on 18 doped crystals with gaps under 1 eV in r²SCAN, it missed 76 measured coefficients by 24 μV/K in the median, and nine in ten by under 100. Our checks add no k-points between the lines that a note describes, so a value can occasionally be off by several times what they show, above all where many bands cross near an edge, as in a supercell."}, "notes": ["The undoped values hang on the gap, and the coefficient above all on the assumption that electrons and holes have the same relaxation time. At 300 K they hold only for a perfect crystal, since a real one's defects can outnumber so few carriers.", "Each mass is that of one parabolic band with as many electrons and the same conductivity or Seebeck coefficient. Those are of the electrons alone, and count the undoped crystal's own among them.", "The values without an axis are for grains of all orientations side by side.", "While one sign of carrier conducts, the coefficient depends on how the relaxation time changes with energy, and not on its length. The second set of values has scattering in proportion to the density of states, which in doped crystals missed measurements by more, nearly always falling short, and sometimes had the wrong sign.", "The highest power factor is sought among the dopings of 10¹⁷ to 10²¹ per cm³ that give the coefficient the carriers' own sign, and leave the Fermi level within 0.5 eV of the gap.", "Doping only moves the Fermi level in the static crystal's bands, which is crude at 10²¹ per cm³. Phonon drag and polarons are left out, and whether the crystal can be so doped or so heated isn't calculated."], "caution": "Some of these results are doubtful; see the notes after them.", "structure": {"cell": {"a": 11.89, "c": 6.785}, "sites": [["Ru", "4e", 0, 0, 0.2098], ["Bi", "8h", 0.0923, 0.177, 0], ["Bi", "8h", 0.3334, 0.4349, 0], ["I", "8h", 0.1066, 0.6446, 0]], "relaxed_in": "r²SCAN+rVV10", "starting_structure": "a calculated one from the Materials Project"}, "values": {"net_doping_per_cm3": [1e+18, 1e+19, 1e+20, 1e+21], "seebeck_coefficient_microvolt_per_K": {"300 K": [-505, -313, -158, -38], "600 K": [-491, -422, -236, -70], "900 K": [-312, -350, -274, -91]}, "seebeck_coefficient_with_scattering_by_density_of_states_microvolt_per_K": {"300 K": [-414, -222, -81, -26], "600 K": [-488, -340, -166, -44], "900 K": [-364, -346, -217, -59]}, "seebeck_coefficient_by_axis_microvolt_per_K": {"a": {"300 K": [-513, -322, -166, -39], "600 K": [-513, -429, -241, -71], "900 K": [-342, -368, -278, -93]}, "c": {"300 K": [-492, -300, -144, -37], "600 K": [-453, -409, -226, -67], "900 K": [-256, -314, -266, -88]}}, "conductivity_over_relaxation_time_1e18_per_ohm_m_s": {"300 K": [0.034, 0.34, 3.2, 27], "600 K": [0.052, 0.31, 3.0, 25], "900 K": [0.4, 0.54, 2.8, 23]}, "conductivity_over_relaxation_time_by_axis_1e18_per_ohm_m_s": {"a": {"300 K": [0.031, 0.31, 3.1, 28], "600 K": [0.05, 0.3, 3.0, 26], "900 K": [0.39, 0.53, 2.8, 24]}, "c": {"300 K": [0.04, 0.39, 3.5, 26], "600 K": [0.056, 0.33, 3.1, 24], "900 K": [0.43, 0.56, 2.8, 22]}}, "undoped_seebeck_coefficient_microvolt_per_K": {"300 K": -586, "600 K": -396, "900 K": -305}, "undoped_seebeck_coefficient_with_scattering_by_density_of_states_microvolt_per_K": {"300 K": -985, "600 K": -515, "900 K": -365}, "undoped_seebeck_coefficient_by_axis_microvolt_per_K": {"a": {"300 K": -647, "600 K": -436, "900 K": -337}, "c": {"300 K": -499, "600 K": -327, "900 K": -247}}, "undoped_conductivity_over_relaxation_time_1e18_per_ohm_m_s": {"300 K": 3.9e-05, "600 K": 0.035, "900 K": 0.39}, "undoped_conductivity_over_relaxation_time_by_axis_1e18_per_ohm_m_s": {"a": {"300 K": 3.4e-05, "600 K": 0.033, "900 K": 0.38}, "c": {"300 K": 4.8e-05, "600 K": 0.039, "900 K": 0.42}}, "undoped_carriers_of_each_sign_per_cm3": {"300 K": 900000000000000.0, "600 K": 9.3e+17, "900 K": 1.2e+19}, "fermi_level_above_the_conduction_band_bottom_eV": {"300 K": [-0.08, -0.02, 0.07, 0.25], "600 K": [-0.21, -0.11, 0.02, 0.24], "900 K": [-0.21, -0.18, -0.03, 0.23]}, "conductivity_mass_in_electron_masses": {"300 K": [0.83, 0.84, 0.87, 1.0], "600 K": [0.91, 0.91, 0.93, 1.1], "900 K": [1.0, 1.0, 1.0, 1.2]}, "seebeck_mass_in_electron_masses": {"300 K": [1.1, 1.1, 1.4, 1.3], "600 K": [1.4, 1.4, 1.4, 1.2], "900 K": [1.3, 1.3, 1.3, 1.1]}, "highest_power_factor_over_relaxation_time_1e10_W_per_m_K2_s": {"300 K": 9.0, "600 K": 20, "900 K": 28}, "doping_at_that_power_factor_per_cm3": {"300 K": 2e+20, "600 K": 3e+20, "900 K": 4e+20}, "seebeck_coefficient_at_that_power_factor_microvolt_per_K": {"300 K": -121, "600 K": -154, "900 K": -173}, "gap_of_these_bands_eV": 0.6}, "ground_state": {"method": "r²SCAN+rVV10", "program": "dft", "energy_above_hull_meV_per_atom": 0, "magnetic_order": "none"}, "notes_on_the_results": {"notes": ["The undoped crystal's own electrons and holes change the coefficient by 10 μV/K or more up to 10¹⁸ per cm³ at 600 K and up to 10¹⁹ at 900 K, and the second set's often at heavier doping and lower temperature too. Those values hang on the gap, and on giving electrons and holes the same relaxation time. r²SCAN usually makes a gap too narrow. HSE06 gives these bands a gap of 0.83 eV.", "The bands have a gap of 0.60 eV, against a gap of 0.65 eV without spin–orbit coupling.", "Within 0.3 eV of their bottom, the conduction bands have minima at Γ (one valley) and at Γ (one valley, 0.17 eV higher).", "The sums count the calculated bands' states within 1.2 eV of the band edges, with BoltzTraP2's limit on the Fermi function's argument (fd._FD_XMAX) set to 60. For the second set, our script finds the mean squared velocity at each energy in bins of 0.005 meV, on up to eight randomly shifted k-meshes.", "BoltzTraP2 interpolated the bands from 409 k-points that symmetry leaves distinct, and misses further points near the edges by about 1 meV. The crystal's lattice planes lie up to 8.4 Å apart, so each k-point near a band edge was put on a line of 16 across the zone, at right angles to those planes. As a check, the sums were repeated with lines of half as many, with other random shifts. That changes the given tables of Seebeck coefficients and conductivities by 1% or less, with a coefficient's size taken as at least 86 μV/K and at most 500.", "The remaining notes are on the crystal's structure and ground state.", "Spin–orbit coupling narrows the gap in r²SCAN+rVV10 little, if at all. In our tests on such compounds of Pb, Bi or Po, that gap was typically 20 to 30% narrower than HSE06's, which may itself be too wide."]}, "run_times": {"this_property": ["r²SCAN single point, 2 runs (14 atoms): 12 s (24 k-points) and 21 s (96 k-points) on 4 vCPUs (AMD EPYC).", "r²SCAN single point with band energies (14 atoms, 45 k-points, bands at 42 k-points): 12 s on 16 vCPUs (AMD EPYC).", "r²SCAN single point with band energies (14 atoms, 45 k-points, bands at 19 k-points): 20 s on 4 vCPUs (AMD EPYC).", "r²SCAN+SOC single point with band energies, 3 runs (14 atoms, 45 k-points): from 54 s (bands at 18 k-points) to 2.5 min (bands at 79 k-points) on 16 vCPUs (Intel Xeon), summing to 5.4 min.", "r²SCAN+SOC single point with band energies, 2 runs (14 atoms, 45 k-points, bands at 118 k-points): 2.9 to 3.8 min each on 16 vCPUs (Intel Xeon).", "BoltzTraP2, band interpolation and Boltzmann transport, 2 runs (14 atoms, 12 bands): 11 s (409 irreducible k-points) and 12 s (246 irreducible k-points) on 4 vCPUs (AMD EPYC).", "BoltzTraP2, band interpolation and search for valleys (14 atoms, 12 bands, 179 irreducible k-points): 3 s on 4 vCPUs (AMD EPYC).", "Together these used 3.4 vCPU-hours."]}}